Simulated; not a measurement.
{"formula": "Sr2Pt6SiAs", "space_group": "R-3m", "property": "relaxed structure and formation energy", "method": {"name": "r²SCAN", "program": "our DFT code", "known_error": "On alloys and other crystals with few anions or none in our tests, it missed measured formation enthalpies by 0.05 eV per atom and volumes by 1.5% on average. Its competing phases and elements may have used any of our builds. Put on one zero, their energies agreed within 0.13 meV per atom in nine of ten, but about one magnetic run in fifty ended in another state."}, "notes": ["A learned potential took the relaxation's first steps, and DFT finished it. No distortion of lower symmetry was looked for, except any that an order of spins or orbitals brings, so the crystal may be unstable against one.", "The values with spin–orbit coupling rest on a further run, with no atom moved. All the others leave it out. In our tests on six compounds, our DFT code and VASP differed by 0.01 eV per atom on average in the coupling's effect on the formation energy.", "The hull is built from a list of measured and predicted phases of these elements, in the same method. Most of those were relaxed by a learned potential and then loosely by DFT, which in a few left the potential's cell as it was.", "In our tests the cohesive energies of 22 transition metals missed by 0.4 eV per atom on average, and a compound carries its elements' errors in proportion.", "The states at the Fermi level are averaged over about 0.1 eV.", "Our list of phases has no other structure of this formula, so none was compared."], "structure": {"cell": {"a": 6.684, "c": 15.896}, "sites": [["Sr", "6c", 0, 0, 0.2881], ["Pt", "18h", 0.1354, 0.8646, 0.1141], ["Si", "3a", 0, 0, 0], ["As", "3b", 0, 0, 0.5]], "relaxed_in": "r²SCAN", "before_relaxation": {"source": "a calculated one from the Alexandria database", "space_group": "R-3m", "cell": {"a": 6.733, "c": 16.042}, "sites": [["Sr", "6c", 0, 0, 0.2872], ["Pt", "18h", 0.1357, 0.8643, 0.1136], ["Si", "3a", 0, 0, 0], ["As", "3b", 0, 0, 0.5]]}}, "values": {"formation_energy_eV_per_atom": -0.81, "energy_above_hull_meV_per_atom": 84, "cohesive_energy_eV_per_atom": 5.33, "band_gap_eV": 0.0, "states_at_fermi_level_per_eV_per_atom": 0.34, "unenhanced_sommerfeld_coefficient_mJ_per_K2_per_mol_of_atoms": 0.81, "density_g_per_cm3": 11.73, "volume_Å3_per_atom": 20.5, "magnetic_order": "none", "formation_energy_with_spin_orbit_eV_per_atom": -0.762, "band_gap_with_spin_orbit_eV": 0.0, "states_at_fermi_level_with_spin_orbit_per_eV_per_atom": 0.36, "dimensions_of_bonding": 3, "is_polar": false, "nearest_neighbours_Å": {"Pt–Si": 2.4, "Pt–As": 2.44, "Sr–Pt": 3.18}, "neighbours": {"Sr": "12 Pt (3 at 3.18, 3 at 3.42 and 6 at 3.54 Å), 1 As at 3.37 Å, 3 Si at 3.93 Å and 3 Sr at 4.12 Å [1 more Si at 4.58 Å]", "Pt": "1 Si at 2.40 Å, 1 As at 2.44 Å, 4 Pt (2 at 2.72 and 2 at 2.84 Å) and 4 Sr (1 at 3.18, 1 at 3.42 and 2 at 3.54 Å)", "Si": "6 Pt at 2.40 Å", "As": "6 Pt at 2.44 Å and 2 Sr at 3.37 Å"}, "lowest_mixture_of_other_formulas": [{"formula": "Pt2Si", "space_group": "I4/mmm", "share_of_atoms": 0.3, "formation_energy_eV_per_atom": -0.769, "structure_is_from": "the Materials Project"}, {"formula": "SrPt2", "space_group": "Fd-3m", "share_of_atoms": 0.24, "formation_energy_eV_per_atom": -0.946, "structure_is_from": "the Materials Project"}, {"formula": "SrPtAs", "space_group": "I4_1md", "share_of_atoms": 0.24, "formation_energy_eV_per_atom": -1.164, "structure_is_from": "Alexandria"}, {"formula": "Sr2Pt8As", "space_group": "Amm2", "share_of_atoms": 0.22, "formation_energy_eV_per_atom": -0.712, "structure_is_by_analogy": true}], "energy_above_that_mixture_meV_per_atom": 84}, "notes_on_the_results": {"notes": ["The formation energy is relative to fcc Sr (ferromagnetic in r²SCAN, unlike the real metal; the moments lower that metal by about 8 meV per Sr atom), fcc Pt, diamond Si and black As (not its usual form).", "No lower state came from starting with parallel spins."]}, "run_times": {"relaxation_and_ground_state": ["The learned potential PET-MAD, first guess at the structure, which DFT may not use (10 atoms): 10 s on 4 vCPUs (Intel Xeon).", "Our DFT code, r²SCAN single point, 5 runs (10 atoms): from 11 s (196 k-points, light settings) to 20 s (448 k-points) on 4 vCPUs, summing to 79 s.", "Our DFT code, r²SCAN relaxation (10 atoms, 6×6×6 k-mesh, 5 steps): 9 s on 16 vCPUs (AMD EPYC).", "Our DFT code, r²SCAN single point with band energies (10 atoms, 6×6×6 k-mesh, bands at 116 k-points): 13 s on 16 vCPUs (AMD EPYC).", "Our DFT code, r²SCAN single point with density of states (10 atoms, 108 k-points, 864-point k-mesh for the density of states): 20 s on 4 vCPUs (AMD EPYC).", "Our DFT code, r²SCAN+SOC single point with density of states (10 atoms, 108 k-points, 864-point k-mesh for the density of states): 21 s on 16 vCPUs (AMD EPYC).", "Together these used 19 vCPU-minutes."]}}